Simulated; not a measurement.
{"formula": "La2RuCu3Ge4", "space_group": "P-4m2", "property": "orbital make-up of the electronic states", "method": {"name": "r²SCAN, with Löwdin's projections of the states", "program": "our DFT code", "known_error": "In our tests on 61 crystals, our DFT code and VASP agreed within 0.05 eV on a centre and 1 point on a share nine times in ten, but another choice of orbitals often changes a share by 10 to 60% of itself, and typically moves a centre by 0.1 eV, or by 0.3 for an early metal's d and 0.7 for a metal's p."}, "notes": ["Our DFT code projects the states on free atoms' orbitals, made orthogonal by Löwdin's method, and our own script averages over energy, so counts and shares are approximate.", "A shell's centre is the mean energy of the middle 80% of its filled states, over all its element's atoms, and its marks are the means around their 10% and 90% points. Its count includes its share of the bonds, so a formally empty shell has one too.", "Energies are from the Fermi level, and states are counted down to −12 eV, or −17 for La 5d, Ge 4s and Ge 4p. A shell may have gaps between its marks, so its centre is a mean and needn't be a level. Weight in a distant band can pull a mark far out, and the centre too.", "Densities of states are of both spins, and are converged to about 5%, except beside narrow peaks and in dips. Those at the Fermi level are averaged over about 0.1 eV, so beside a steep edge they take in its tail.", "The rest of the states lies in shells that aren't named, such as most elements' outer s, or in no orbital, as between the atoms. Most metals' empty p shells aren't projected on, so their neighbours' counts and shares take in part of that weight.", "The d shell of La is wide enough to take in part of the neighbours' states, so its weight in the filled states and at the Fermi level can be too high.", "The f shell of La is empty in the free atom, so its count is mixed in from other states, and its weight in the filled states and at the Fermi level depends much on the projection."], "caution": "The crystal's structure or ground state is in some doubt; see the notes after the results.", "values": {"filled_shells": {"La 5d": {"electrons_per_atom": 2.2, "centre_eV": -2.73, "lower_mark_eV": -8.1, "upper_mark_eV": -0.3}, "La 4f": {"electrons_per_atom": 0.2, "centre_eV": -1.94, "lower_mark_eV": -5.3, "upper_mark_eV": -0.2}, "Ru 4d": {"electrons_per_atom": 7.4, "centre_eV": -2.26, "lower_mark_eV": -4.5, "upper_mark_eV": -0.6}, "Cu 3d": {"electrons_per_atom": 9.7, "centre_eV": -3.57, "lower_mark_eV": -4.4, "upper_mark_eV": -2.5}, "Ge 4s": {"electrons_per_atom": 1.4, "centre_eV": -8.8, "lower_mark_eV": -10.6, "upper_mark_eV": -3.4}, "Ge 4p": {"electrons_per_atom": 3.0, "centre_eV": -3.18, "lower_mark_eV": -6.1, "upper_mark_eV": -0.8}}, "states_at_the_fermi_level_per_eV_per_atom": 0.44, "mean_states_per_eV_per_atom_in_ranges_from_the_fermi_level": {"−1.5 to 0 eV": 0.55, "−0.3 to 0 eV": 0.54, "0 to 0.3 eV": 0.42, "0 to 1.5 eV": 0.4}, "shares_at_the_fermi_level_percent": {"La 5d": 28, "Ge 4p": 27, "Ru 4d": 21, "Cu 3d": 8, "Ge 4s": 4, "La 4f": 4, "the rest": 8}, "states_at_the_fermi_level_per_eV_per_atom_of_its_element": {"La 5d": 0.61, "La 4f": 0.084, "Ru 4d": 0.95, "Cu 3d": 0.12, "Ge 4s": 0.044, "Ge 4p": 0.3}}, "structure": {"cell": {"a": 4.243, "c": 10.107}, "sites": [["La", "2g", 0, 0.5, 0.2526], ["Ru", "1a", 0, 0, 0], ["Cu", "1b", 0.5, 0.5, 0], ["Cu", "2g", 0, 0.5, 0.6265], ["Ge", "1c", 0.5, 0.5, 0.5], ["Ge", "1d", 0, 0, 0.5], ["Ge", "2g", 0, 0.5, 0.8717]], "relaxed_in": "r²SCAN", "starting_structure": "a calculated one from the Alexandria database"}, "ground_state": {"method": "r²SCAN", "program": "our DFT code", "energy_above_hull_meV_per_atom": 88, "magnetic_order": "antiferromagnetic"}, "notes_on_the_results": {"notes": ["Within 1.5 eV of the Fermi level the density of states, per eV and atom and averaged over about 0.1 eV, is highest (0.86) at −1.40 eV. Within 1.5 eV of the Fermi level it is lowest (0.26) at +1.10 eV.", "The remaining notes are on the crystal's structure and ground state.", "Only some starts reach its moments, and DFT often gives such a metal moments that the real one lacks, so this one's may not be real.", "The ground state leaves out spin–orbit coupling, which is strong on Ru, and can change or remove the moments, and with them the order and any gap."]}, "run_times": {"this_property": ["Our DFT code, r²SCAN single point with density of states (20 atoms, 6×6×6 k-mesh, 12×12×12 k-mesh for the density of states, spin-polarised): 10 min on 16 vCPUs (Intel Xeon)."]}}